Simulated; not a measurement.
{"formula": "La2AuSi", "space_group": "P2_1/m", "property": "optical response and colour of a metal", "method": {"name": "r²SCAN", "program": "dft", "known_error": "In our tests on 21 metals, its reflectance near 633 nm missed the measured one by 4 percentage points in the median, but by 19 to 28 in copper, TiN and AuAl₂, and in an earlier test by 38 in VN."}, "notes": ["The spectrum is that of independent particles, without local fields or spin–orbit coupling. The free electrons' damping isn't calculated, but taken as 0.1 eV. The transitions between bands are smeared by 0.1 eV, and their lifetimes, which would smooth peaks and dips, are left out.", "A reflectance is a flat surface's at normal incidence, and the colour is that of its mirror reflection in daylight. They and ε are means over polarisations. The film is free-standing and has that mean ε, and the sunlight is AM1.5G. The sphere is far smaller than the wavelength, and a value for a range is a mean over photon energy.", "r²SCAN puts the filled d bands of Au too high, so any transitions from them begin too low, in a true metal by some tenths of an eV. r²SCAN misplaces the f levels of La, so the transitions from or to them are unreliable.", "The lowest plasmon is taken as the first energy at which ε₁ rises through zero with an ε₂ under 2, or under 5 if that zero is sharp. The strongest peak of energy loss can lie far higher. Over 8 eV ε₁ often grazes zero, so the plasmon can be many eV wide, and another zero could have counted. Its energy hasn't been tested against measurement."], "caution": "The crystal's structure or ground state is in some doubt; see the notes after the results.", "structure": {"cell": {"a": 6.108, "b": 4.403, "c": 8.625, "beta": 109.47}, "sites": [["La", "2e", 0.205, 0.25, 0.4244], ["La", "2e", 0.7081, 0.25, 0.9336], ["Au", "2e", 0.1429, 0.25, 0.7876], ["Si", "2e", 0.6316, 0.25, 0.2918]], "relaxed_in": "r²SCAN", "starting_structure": "a calculated one from the Alexandria database"}, "values": {"unscreened_plasma_energy_of_free_electrons_eV": 2.53, "least_unscreened_plasma_energy_over_polarisations_eV": 2.25, "polarisation_of_plasmon_and_onset": "in the direction in which the crystal conducts best", "lowest_plasmon_eV": 12.56, "interband_onset_eV": null, "reflectance_percent": {"450 nm": 49, "550 nm": 49, "633 nm": 51, "650 nm": 51}, "permittivity_at_633_nm": {"ε1": 1.2, "ε2": 19}, "interband_ε2": {"0.5 eV": 34, "0.75 eV": 22, "1 eV": 26, "1.25 eV": 21, "1.5 eV": 20, "2 eV": 18, "3 eV": 9.5, "5 eV": 9.3}, "colour_CIELAB": {"L*": 76, "a*": 1, "b*": 1, "C*": 1}, "sunlight_absorbed_by_an_opaque_piece_percent": 49, "daylight_through_a_10_nm_film_percent": 27, "width_of_hyperbolic_range_eV": 0.0, "absorption_of_a_small_sphere_in_water_um2_per_um3": {"400 to 700 nm": 19, "700 to 1350 nm": 5.8}, "mean_interband_ε2_from_800_to_2500_nm": 24}, "ground_state": {"method": "r²SCAN", "program": "dft", "energy_above_hull_meV_per_atom": 58, "magnetic_order": "none", "kind_of_order_is_decided_in_this_method": false}, "notes_on_the_results": {"notes": ["The free electrons' plasma energy is 2.53 eV (2.8 at 45° from a, 2.5 along b and 2.2 at 25° from c). The plasmon is given for light polarised in the direction in which the crystal conducts best. That polarisation's ε₁ first rises through zero at 0.77 eV, but with an ε₂ of 19 that is too damped to count as a plasmon. The lowest zero that is sharp, or has little loss, is the plasmon at 12.56 eV.", "Up to 8 eV, the mean ε₂ of the transitions between bands has a local peak of 10 at 5.2 eV. For light polarised in the direction in which the crystal conducts best, the ε₂ of the transitions between bands is already over 1 at 0.3 eV, the lowest energy that is looked at, so no onset is given. A clear window, in which it stays under 1 just above the plasmon, is looked for only where the plasmon lies under 5 eV.", "At 633 nm, by axis, ε is −0.10 + 23i at 17° from a, 0.72 + 18i along b and 2.8 + 15i at 36° from c. Depending on the polarisation, the reflectance runs from 46 to 56%, a contrast of 10 points.", "The absorption of a small sphere of it in water has no strong, clear peak between 0.5 and 5 eV, but rises to 45 μm² per μm³ by 5 eV. The sphere's plasmon needs ε₁ near −3.5 and a small ε₂.", "From 2.79 eV to 3.55 eV, ε₁ is negative for one polarisation and positive for another, and that is the widest of several such stretches. But to count as hyperbolic it has to be larger in size than ε₂ in both, and no such range is 0.05 eV wide. Within that stretch it comes nearest at 3.28 eV, where ε is −1.7 + 7.0i at 25° from a and 1.8 + 7.4i at 44° from c.", "The remaining notes are on the crystal's structure and ground state.", "The magnetic order is undecided, since the lowest states are too close to rank with confidence."]}, "run_times": {"this_property": ["r²SCAN single point with independent-particle optics (8 atoms, 270 k-points, 135-point k-mesh for the optics, 155 bands, k·p interpolation between the k-points): 2.5 min on 4 vCPUs (Intel Xeon)."]}}